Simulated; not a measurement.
{"formula": "Sc4AsSe4", "space_group": "I4/m", "property": "orbital make-up of the electronic states", "method": {"name": "r²SCAN, with Löwdin's projections of the states", "program": "our DFT code", "known_error": "In our tests on 61 crystals, our DFT code and VASP agreed within 0.05 eV on a centre and 1 point on a share nine times in ten, but another choice of orbitals often changes a share by 10 to 60% of itself, and typically moves a centre by 0.1 eV, or by 0.3 for an early metal's d and 0.7 for a metal's p."}, "notes": ["Our DFT code projects the states on free atoms' orbitals, made orthogonal by Löwdin's method, and our own script averages over energy, so counts and shares are approximate.", "A shell's centre is the mean energy of the middle 80% of its filled states, over all its element's atoms, and its marks are the means around their 10% and 90% points. Its count includes its share of the bonds, so a formally empty shell has one too.", "Energies are from the Fermi level, and states are counted down to −17 eV. A shell may have gaps between its marks, so its centre is a mean and needn't be a level. Weight in a distant band can pull a mark far out, and the centre too.", "Densities of states are of both spins, and are converged to about 5%, except beside narrow peaks and in dips. Those at the Fermi level are averaged over about 0.1 eV, so beside a steep edge they take in its tail.", "The rest of the states lies in shells that aren't named, such as most elements' outer s, or in no orbital, as between the atoms. Most metals' empty p shells aren't projected on, so their neighbours' counts and shares take in part of that weight.", "The d shell of Sc is wide enough to take in part of the neighbours' states, so its weight in the filled states and at the Fermi level can be too high.", "These states are calculated without spin–orbit coupling, which would split Se 4p."], "structure": {"cell": {"a": 8.592, "c": 5.477}, "sites": [["Sc", "8h", 0.0975, 0.2881, 0], ["As", "2a", 0, 0, 0], ["Se", "8h", 0.1968, 0.5989, 0]], "relaxed_in": "r²SCAN", "starting_structure": "a calculated one from the Alexandria database"}, "values": {"filled_shells": {"Sc 3d": {"electrons_per_atom": 1.8, "centre_eV": null, "lower_mark_eV": null, "upper_mark_eV": -0.6}, "As 4s": {"electrons_per_atom": 1.6, "centre_eV": -10.76, "lower_mark_eV": -10.8, "upper_mark_eV": -10.2}, "As 4p": {"electrons_per_atom": 4.0, "centre_eV": -2.43, "lower_mark_eV": -4.5, "upper_mark_eV": -1.1}, "Se 4p": {"electrons_per_atom": 4.8, "centre_eV": -4.29, "lower_mark_eV": -5.7, "upper_mark_eV": -2.9}}, "states_at_the_fermi_level_per_eV_per_atom": 0.3, "mean_states_per_eV_per_atom_in_ranges_from_the_fermi_level": {"−1.5 to 0 eV": 0.19, "−0.3 to 0 eV": 0.23, "0 to 0.3 eV": 0.41, "0 to 1.5 eV": 0.85}, "shares_at_the_fermi_level_percent": {"Sc 3d": 86, "Se 4p": 7, "As 4p": 2, "the rest": 5}, "states_at_the_fermi_level_per_eV_per_atom_of_its_element": {"Sc 3d": 0.59, "As 4s": 0.001, "As 4p": 0.064, "Se 4p": 0.046}}, "ground_state": {"method": "r²SCAN", "program": "our DFT code", "energy_above_hull_meV_per_atom": 78, "magnetic_order": "none"}, "notes_on_the_results": {"notes": ["Part of Sc 3d lies far down, among the s bands, which pull its lower mark down to −8.9 eV, and can pull its centre too, which comes out at −3.48 eV, so neither is given as a value.", "Within 1.5 eV of the Fermi level the density of states, per eV and atom and averaged over about 0.1 eV, is highest (1.82) at +1.45 eV. Within 1.5 eV of the Fermi level it is lowest (0.011) at −0.80 eV."]}, "run_times": {"this_property": ["Our DFT code, r²SCAN single point with density of states (9 atoms, 8×8×8 k-mesh, 14×14×14 k-mesh for the density of states): 29 s on 16 vCPUs (AMD EPYC)."]}}